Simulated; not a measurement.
{"formula": "CoNi5Pt6", "space_group": "Immm", "property": "orbital make-up of the electronic states", "method": {"name": "r²SCAN, with Löwdin's projections of the states", "program": "our DFT code", "known_error": "In our tests on 61 crystals, our DFT code and VASP agreed within 0.05 eV on a centre and 1 point on a share nine times in ten, but another choice of orbitals often changes a share by 10 to 60% of itself, and typically moves a centre by 0.1 eV, or by 0.3 for an early metal's d and 0.7 for a metal's p."}, "notes": ["Our DFT code projects the states on free atoms' orbitals, made orthogonal by Löwdin's method, and our own script averages over energy, so counts and shares are approximate.", "A shell's centre is the mean energy of the middle 80% of its filled states, over all its element's atoms, and its marks are the means around their 10% and 90% points. Its count includes its share of the bonds, so a formally empty shell has one too.", "Energies are from the Fermi level, and states are counted down to −12 eV. A shell may have gaps between its marks, so its centre is a mean and needn't be a level. Weight in a distant band can pull a mark far out, and the centre too.", "Densities of states are of both spins, and are converged to about 5%, except beside narrow peaks and in dips. Those at the Fermi level are averaged over about 0.1 eV, so beside a steep edge they take in its tail.", "The rest of the states lies in shells that aren't named, such as most elements' outer s, or in no orbital, as between the atoms. Most metals' empty p shells aren't projected on, so their neighbours' counts and shares take in part of that weight.", "These states are calculated without spin–orbit coupling, which would split Pt 5d.", "The remaining notes are on the crystal's structure and ground state.", "r²SCAN can give a metal moments that are too large, or that the real one lacks, and can choose the wrong order."], "structure": {"cell": {"a": 3.827, "b": 7.194, "c": 11.484}, "sites": [["Co", "2a", 0, 0, 0], ["Ni", "2d", 0.5, 0, 0.5], ["Ni", "4i", 0, 0, 0.3326], ["Ni", "4j", 0.5, 0, 0.1631], ["Pt", "4h", 0, 0.2469, 0.5], ["Pt", "8l", 0, 0.2514, 0.1671]], "relaxed_in": "r²SCAN", "starting_structure": "a calculated one from the Alexandria database"}, "values": {"filled_shells": {"Co 3d": {"electrons_per_atom": 7.6, "centre_eV": -2.77, "lower_mark_eV": -5.2, "upper_mark_eV": -0.6}, "Ni 3d": {"electrons_per_atom": 8.7, "centre_eV": -2.07, "lower_mark_eV": -4.4, "upper_mark_eV": -0.6}, "Pt 5d": {"electrons_per_atom": 9.0, "centre_eV": -3.73, "lower_mark_eV": -6.0, "upper_mark_eV": -1.0}}, "states_at_the_fermi_level_per_eV_per_atom": 0.91, "mean_states_per_eV_per_atom_in_ranges_from_the_fermi_level": {"−1.5 to 0 eV": 1.59, "−0.3 to 0 eV": 1.04, "0 to 0.3 eV": 0.85, "0 to 1.5 eV": 0.67}, "shares_at_the_fermi_level_percent": {"Ni 3d": 55, "Pt 5d": 26, "Co 3d": 9, "the rest": 11}, "states_at_the_fermi_level_per_eV_per_atom_of_its_element": {"Co 3d": 0.93, "Ni 3d": 1.19, "Pt 5d": 0.48}}, "ground_state": {"method": "r²SCAN", "program": "our DFT code", "energy_above_hull_meV_per_atom": 0, "magnetic_order": "ferromagnetic"}, "notes_on_the_results": {"notes": ["Within 1.5 eV of the Fermi level the density of states, per eV and atom and averaged over about 0.1 eV, is highest (2.28) at −1.35 eV. Within 1.5 eV of the Fermi level it is lowest (0.26) at the upper end of that range."]}, "run_times": {"this_property": ["Our DFT code, r²SCAN single point with density of states (12 atoms, 11×11×11 k-mesh, 19×19×19 k-mesh for the density of states, spin-polarised): 4.7 min on 16 vCPUs (AMD EPYC)."]}}